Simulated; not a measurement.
{"step": "SiH2I2* → SiHI2* + H*", "covered_by": "F*, 24 in the cell, or 15.2 a nm²", "face": "MnP-type RhSi(011)", "about": "Part of a network of reactions for the thermal atomic layer deposition of RhSi on itself. The slab was cut from the crystal at rev-vdW-DF2's lattice (a = 5.570, b = 3.107, c = 6.393 Å), and is 7.0 Å thick, with its lowest 50% of atoms held and Si outermost. In rev-vdW-DF2 it had the lowest surface energy of 38 endings of 9 low-index faces that aren't polar, each in its smallest cell, at chemical potentials midway between those of the film's equilibria with its two neighbouring solids. In rev-vdW-DF2's tests of this slab with Cl, CO and an adatom, a finer k-mesh than the energies' moved an energy of adsorption by up to 0.02 eV (1.2%), and more held layers by 0.05 eV (3.8%), where the percentages are of those energies' mean size. The film is taken to be this form of the crystal, though it may grow in another, or be amorphous.", "method": "Plane-wave PAW DFT in our DFT code. rev-vdW-DF2 made the structures and vibrations, from starts that learned potentials proposed, and r²SCAN+rVV10, optB88-vdW and RPBE are single points on those structures. optB88-vdW is close kin to rev-vdW-DF2, so their agreement shows little. RPBE has no dispersion, so it binds large fragments too weakly, to the slab and to each other. A star marks what is adsorbed. Energies are electronic, with no zero-point energy unless they say so. PET-MAD ran with D3 dispersion. The slab is Rh48Si48, with its lowest 48 atoms held, in a cell of 1.58 nm² by 25 Å, with a dipole correction. Its k-mesh is 2×2 shifted for structures and 2×2 shifted for energies, which are extrapolated from a Gaussian smearing of 0.2 eV. Each energy had a search for lower electronic states. rev-vdW-DF2's also tested for a magnet, and the other methods have spin only where it found one. In a bond or a structure the slab's atoms are marked (s) and the layer's (l), and z is from the slab's highest atom under the layer alone. Atoms count as bonded within 1.22 times the sum of their covalent radii plus 0.1 Å, and hollows of different stacking aren't told apart. Wavenumbers are with the slab held still, so by the reduced mass the stretch of a bond to one of its atoms is too low, by up to about half where that atom is much the lighter. The layer is held still too, so the stretch of a heavy atom's bond to one of its light atoms can be several times too low. The layer's copies are spectators, and whatever the equation names is added to them. Every structure has that same count, which stay whole on the slab but are arranged anew, and its energy is taken against the layer alone, as its own search arranged it, which needn't be the lowest way. What is added can squeeze the spectators into the rest of a small cell, which can cost more than on a wide face at this coverage. Only a metal atom that is added, bare or in a complex, may bond to spectators, and not if one of its ligands is their like. Any other bond to one counts as another species, and so as another step. Whether such a layer would form, or last at a process's temperature, isn't tested here. Each reactant and product is at its lowest found, in a cell of its own with the whole layer. But SiH2I2* was sought by landing the free molecule, so a lower form may lie behind a barrier. A path may pass through such a form, and the values still count from the given one.", "the_layer_alone_in_rev-vdW-DF2": {"copies_by_their_bonds": {"F to 1 Si": 16, "F to 1 Rh and 1 Si": 4, "F to 2 Rh and 1 Si": 4}, "copies_under_a_slab_atom": 4, "it_rebuilds_the_face": "It moves atoms of the slab by up to about 1.7 Å."}, "search": "The learned potential PET-MAD began 18 scans and 40 guesses with the bonds half made, tried tops in 64 further arrangements of the spectators, and refined the lowest.", "known_errors": ["Against 15 barriers of small molecules on Ru, Rh, Ir and NiAl, derived from measurements (three are those of functionals that match molecular beams, one of them RPBE), the mean absolute error was 0.41 eV (46% of the mean size) in rev-vdW-DF2, 0.50 (55%) in r²SCAN+rVV10, 0.35 (39%) in optB88-vdW and 0.16 (18%) in RPBE. On average rev-vdW-DF2 put the 7 from the gas 0.56 eV (77%) too low, the 5 splittings on the surface 0.29 eV (31%) too low and the 3 recombinations 0.28 eV (22%) too high. In rev-vdW-DF2, 29 differences between them of over 0.2 eV (0.87 on average) were 58% off, and 86% had the right sign. So rev-vdW-DF2 missed our pass mark (0.2 eV and 25%, with differences under 50% off and 85% right in sign). RPBE met it. Trends between faces are barely tested. No measured case had a halogen, a precursor or a large ligand, or was on Mo or a silicide.", "That check is of clean faces. Among spectators only two values were checked, water's binding among O on Ru and CO's barrier to burning among O on Rh (with 0.44 of a layer, against the measured 0.5), and the mean absolute error was 0.18 eV (20% of the mean size) in rev-vdW-DF2, 0.33 (37%) in r²SCAN+rVV10, 0.18 (21%) in optB88-vdW and 0.27 (30%) in RPBE. These are too few for a pass.", "A lower arrangement may exist. A fragment that is no step's reactant has seldom had such a start.", "Of 161 random states and tops on covered faces, a search twice as long from another seed found one lower by over 0.1 eV for 29 (18%), by 1.12 eV at most, and only a higher one for 25. It found one for 1 of the 2 that had none.", "In 14 random cases with no spin in the narrower cells, VASP's r²SCAN+rVV10 gave the saddles' heights over their two ends within 0.008 eV of this program's on average (1.0% of their mean size), and 0.04 eV at worst."], "outcome": "Its barrier is unknown, which doesn't show that the step is slow. At the top that was found, a spectator had reacted or been pushed off, or an atom of the slab had left its site. That may mean that the layer leaves it no room or reacts with it, or only that the search failed.", "notes": ["SiH2I2* is bound differently on the clean face (I to 1 Rh), so the two faces' values are of unlike states."], "doubts": ["Some of these results are doubtful; see the notes after them."], "notes_on_the_results": {"doubts": ["SiH2I2*, with the layer, moves an atom of the slab by about 2.26 Å, so it doesn't simply lie on the face as that was cut.", "In rev-vdW-DF2 3 of 4 starts of SiH2I2* didn't stay as they were. The lowest of those moved an atom of the surface by 3.6 Å, 0.41 eV below the given state, which may be short-lived.", "In rev-vdW-DF2 1 of 5 starts of SiH2I2* on the clean face didn't stay as they were. The lowest of those became SiHI2* + H*, 0.65 eV below the given state, which may be short-lived.", "On PET-MAD 15 of 112 starts of SiH2I2* on the clean face broke up, so it may split as it lands. Its state is only the lowest that stayed whole.", "H*, with the layer, moves an atom of the slab by about 2.23 Å, so it doesn't simply lie on the face as that was cut.", "In rev-vdW-DF2 1 of 2 starts of H* didn't stay as they were. The lowest of those moved an atom of the surface by 2.3 Å, 0.17 eV above the given state."]}, "run_times": ["a search for a fragment's layers with the learned potential PET-MAD (128 atoms): 7,575 s on 16 vCPUs (AMD EPYC).", "anneals by molecular dynamics, and relaxations with a learned potential, and not DFT (120 atoms): 134 s on one shared H100.", "relaxations with a learned potential, and not DFT (120 atoms): 4 s on one shared H100.", "rev-vdW-DF2 relaxation of a slab in our DFT code, 4 runs (120 atoms): 156 to 795 s each on 16 vCPUs (AMD EPYC).", "rev-vdW-DF2 single point on a slab in our DFT code, with a search for lower electronic states, 4 runs (120 to 125 atoms): 45 to 855 s each on 16 vCPUs (AMD EPYC, Intel Xeon).", "a search for a fragment's poses with the learned potential PET-MAD (101 atoms): 701 s on 16 vCPUs (AMD EPYC).", "a search for a step's saddles with the learned potential PET-MAD, 2 runs (101 to 125 atoms): 1,677 to 2,961 s each on 16 vCPUs (AMD EPYC).", "a search for a fragment's poses among spectators with the learned potential PET-MAD (125 atoms): 2,011 s on 16 vCPUs (Intel Xeon).", "rev-vdW-DF2 search for a saddle and its ends in our DFT code, with the learned potential PET-MAD choosing the steps (125 atoms): 7,347 s on 16 vCPUs (Intel Xeon).", "r²SCAN+rVV10 single point on a slab in our DFT code, with a search for lower electronic states, 2 runs (120 to 125 atoms): 250 to 259 s each on 16 vCPUs (AMD EPYC, Intel Xeon).", "optB88-vdW single point on a slab in our DFT code, with a search for lower electronic states, 2 runs (120 to 125 atoms): 113 to 140 s each on 16 vCPUs (Intel Xeon).", "RPBE single point on a slab in our DFT code, with a search for lower electronic states, 2 runs (120 to 125 atoms): 45 to 95 s each on 16 vCPUs (AMD EPYC, Intel Xeon).", "rev-vdW-DF2 force constants of an adsorbate by finite differences in our DFT code (125 atoms): 1,818 s on 16 vCPUs (Intel Xeon)."]}